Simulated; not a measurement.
{"formula": "C14H12Br2CdN4S2", "space_group": "P-1", "property": "electric field gradients and quadrupole couplings", "method": {"name": "r²SCAN+rVV10", "program": "dft", "known_error": "In our tests on 74 crystals, 83 quadrupole couplings of various elements lay typically 10% from the measured ones, and within 25% four times in five, though small ones can be far off."}, "notes": ["The gradients are for atoms at rest. Vzz is the tensor's principal value of largest size. A coupling is the size of eQVzz/h, for the isotope's tabulated quadrupole moment Q (Stone, IAEA, INDC(NDS)-0833, 2021). A site's number counts its element's sites in the structure's order.", "Our tests had no ²H, and no ¹⁴N in a molecule. Where water or a CH₃, NH₃ or NH₄ group turns, a measured coupling is an average, and can be far smaller."], "caution": "Some of these results are doubtful; see the notes after them.", "values": {"sites": {"Cd": {"Vzz_1e21_V_per_m2": 4.4, "asymmetry": 0.64}, "C1": {"Vzz_1e21_V_per_m2": -3.52, "asymmetry": 0.74}, "C2": {"Vzz_1e21_V_per_m2": 3.01, "asymmetry": 0.13}, "C3": {"Vzz_1e21_V_per_m2": -3.43, "asymmetry": 0.08}, "C4": {"Vzz_1e21_V_per_m2": 3.98, "asymmetry": 0.1}, "C5": {"Vzz_1e21_V_per_m2": 3.15, "asymmetry": 0.47}, "C6": {"Vzz_1e21_V_per_m2": -3.45, "asymmetry": 0.71}, "C7": {"Vzz_1e21_V_per_m2": 2.86, "asymmetry": 0.16}, "C8": {"Vzz_1e21_V_per_m2": 3.08, "asymmetry": 0.24}, "C9": {"Vzz_1e21_V_per_m2": 3.42, "asymmetry": 0.47}, "C10": {"Vzz_1e21_V_per_m2": -3.39, "asymmetry": 0.77}, "C11": {"Vzz_1e21_V_per_m2": 3.89, "asymmetry": 0.11}, "C12": {"Vzz_1e21_V_per_m2": 3.01, "asymmetry": 0.08}, "C13": {"Vzz_1e21_V_per_m2": -3.13, "asymmetry": 0.08}, "C14": {"Vzz_1e21_V_per_m2": -3.57, "asymmetry": 0.88}, "N1": {"Vzz_1e21_V_per_m2": -2.97, "asymmetry": 0.05, "isotope": "14N", "quadrupole_coupling_size_MHz": 1.47, "highest_NQR_line_MHz": 1.12}, "N2": {"Vzz_1e21_V_per_m2": -1.92, "asymmetry": 0.93, "isotope": "14N", "quadrupole_coupling_size_MHz": 0.949, "highest_NQR_line_MHz": 0.932}, "N3": {"Vzz_1e21_V_per_m2": 2.23, "asymmetry": 0.51, "isotope": "14N", "quadrupole_coupling_size_MHz": 1.1, "highest_NQR_line_MHz": 0.968}, "N4": {"Vzz_1e21_V_per_m2": -4.84, "asymmetry": 0.28, "isotope": "14N", "quadrupole_coupling_size_MHz": 2.39, "highest_NQR_line_MHz": 1.96}, "H1": {"Vzz_1e21_V_per_m2": 2.8, "asymmetry": 0.08, "isotope": "2H", "quadrupole_coupling_size_MHz": 0.194, "highest_NQR_line_MHz": 0.149}, "H2": {"Vzz_1e21_V_per_m2": 2.78, "asymmetry": 0.06, "isotope": "2H", "quadrupole_coupling_size_MHz": 0.192, "highest_NQR_line_MHz": 0.147}, "H3": {"Vzz_1e21_V_per_m2": 3.03, "asymmetry": 0.13, "isotope": "2H", "quadrupole_coupling_size_MHz": 0.21, "highest_NQR_line_MHz": 0.164}, "H4": {"Vzz_1e21_V_per_m2": 2.82, "asymmetry": 0.06, "isotope": "2H", "quadrupole_coupling_size_MHz": 0.195, "highest_NQR_line_MHz": 0.149}, "H5": {"Vzz_1e21_V_per_m2": 2.67, "asymmetry": 0.1, "isotope": "2H", "quadrupole_coupling_size_MHz": 0.185, "highest_NQR_line_MHz": 0.143}, "H6": {"Vzz_1e21_V_per_m2": 2.66, "asymmetry": 0.07, "isotope": "2H", "quadrupole_coupling_size_MHz": 0.184, "highest_NQR_line_MHz": 0.141}, "H7": {"Vzz_1e21_V_per_m2": 2.74, "asymmetry": 0.07, "isotope": "2H", "quadrupole_coupling_size_MHz": 0.189, "highest_NQR_line_MHz": 0.145}, "H8": {"Vzz_1e21_V_per_m2": 2.74, "asymmetry": 0.09, "isotope": "2H", "quadrupole_coupling_size_MHz": 0.189, "highest_NQR_line_MHz": 0.146}, "H9": {"Vzz_1e21_V_per_m2": 2.79, "asymmetry": 0.08, "isotope": "2H", "quadrupole_coupling_size_MHz": 0.193, "highest_NQR_line_MHz": 0.149}, "H10": {"Vzz_1e21_V_per_m2": 2.05, "asymmetry": 0.19, "isotope": "2H", "quadrupole_coupling_size_MHz": 0.141, "highest_NQR_line_MHz": 0.113}, "H11": {"Vzz_1e21_V_per_m2": 2.8, "asymmetry": 0.07, "isotope": "2H", "quadrupole_coupling_size_MHz": 0.193, "highest_NQR_line_MHz": 0.148}, "H12": {"Vzz_1e21_V_per_m2": 2.72, "asymmetry": 0.08, "isotope": "2H", "quadrupole_coupling_size_MHz": 0.188, "highest_NQR_line_MHz": 0.144}, "S1": {"Vzz_1e21_V_per_m2": 20.7, "asymmetry": 0.07, "isotope": "33S", "quadrupole_coupling_size_MHz": 34.8, "highest_NQR_line_MHz": 17.4}, "S2": {"Vzz_1e21_V_per_m2": 21.5, "asymmetry": 0.31, "isotope": "33S", "quadrupole_coupling_size_MHz": 36.1, "highest_NQR_line_MHz": 18.4}, "Br1": {"Vzz_1e21_V_per_m2": -13.4, "asymmetry": 0.95, "Vzz_axis": "at 89° to its shortest bond (to Cd)", "isotope": "79Br", "quadrupole_coupling_size_MHz": 100, "highest_NQR_line_MHz": 57.2}, "Br2": {"Vzz_1e21_V_per_m2": 21.0, "asymmetry": 0.26, "Vzz_axis": "towards a neighbouring Cd", "isotope": "79Br", "quadrupole_coupling_size_MHz": 157, "highest_NQR_line_MHz": 79.3}}}, "structure": {"cell": {"a": 7.054, "b": 9.186, "c": 14.066, "alpha": 103.18, "beta": 99.74, "gamma": 98.51}, "sites": [["Cd", "2i", 0.1608, 0.0324, 0.1366], ["C", "2i", 0.0904, 0.5796, 0.8124], ["C", "2i", 0.1111, 0.4607, 0.7382], ["C", "2i", 0.1317, 0.2265, 0.3639], ["C", "2i", 0.1983, 0.3423, 0.7623], ["C", "2i", 0.2189, 0.2207, 0.6813], ["C", "2i", 0.2383, 0.4715, 0.9352], ["C", "2i", 0.245, 0.972, 0.5085], ["C", "2i", 0.2624, 0.3501, 0.8638], ["C", "2i", 0.2711, 0.089, 0.6915], ["C", "2i", 0.2748, 0.8559, 0.435], ["C", "2i", 0.2939, 0.9697, 0.6093], ["C", "2i", 0.3692, 0.8449, 0.6304], ["C", "2i", 0.3956, 0.413, 0.2378], ["C", "2i", 0.3964, 0.7314, 0.554], ["N", "2i", 0.1422, 0.1254, 0.2974], ["N", "2i", 0.1536, 0.5819, 0.9083], ["N", "2i", 0.3506, 0.7397, 0.4592], ["N", "2i", 0.4126, 0.5055, 0.3128], ["H", "2i", 0.0277, 0.6751, 0.7985], ["H", "2i", 0.0603, 0.461, 0.6611], ["H", "2i", 0.1493, 0.6747, 0.9639], ["H", "2i", 0.1848, 0.0641, 0.4867], ["H", "2i", 0.1883, 0.2425, 0.608], ["H", "2i", 0.2425, 0.8523, 0.3562], ["H", "2i", 0.2853, 0.4856, 1.0146], ["H", "2i", 0.3005, 0.0667, 0.7645], ["H", "2i", 0.3323, 0.2634, 0.8876], ["H", "2i", 0.3728, 0.6512, 0.4024], ["H", "2i", 0.4063, 0.8364, 0.7067], ["H", "2i", 0.4545, 0.633, 0.566], ["S", "2i", 0.118, 0.3622, 0.4572], ["S", "2i", 0.3785, 0.2874, 0.1309], ["Br", "2i", 0.2157, 0.97, 0.9323], ["Br", "2i", 0.261, 0.7759, 0.1521]], "relaxed_in": "r²SCAN+rVV10", "starting_structure": "a measured one from the Crystallography Open Database"}, "ground_state": {"method": "r²SCAN+rVV10", "program": "dft", "energy_above_hull_meV_per_atom": 240, "magnetic_order": "none"}, "notes_on_the_results": {"notes": ["By Löwdin's projections, Br1's p orbital along the axis of Vzz holds 1.94 electrons, and the two across it 1.86 each on average; Br2's p orbital along the axis of Vzz holds 1.80 electrons, and the two across it 1.94 each on average. These counts move charge from anions to cations, so they compare only between sites with like neighbours, and to about 0.03 electron. In our tests an imbalance of under 0.2 electron followed the gradient poorly.", "Where the asymmetry is near 1, Vzz's sign and axis say little.", "The remaining notes are on the crystal's structure and ground state.", "Its volume ends 6% smaller than in the measured structure from which it began. The calculation leaves out thermal and zero-point expansion.", "In our tests on crystals of molecules, so narrow a gap in r²SCAN+rVV10 was typically 25 to 40% narrower than HSE06's, which may itself be too narrow."]}, "run_times": {"this_property": ["r²SCAN+rVV10 single point with electric field gradients (70 atoms, 56 k-points): 38 s on 16 vCPUs (Intel Xeon).", "r²SCAN+rVV10 single point (70 atoms, 56 k-points): 1.8 min on 16 vCPUs (Intel Xeon).", "Together these used 39 vCPU-minutes."]}}